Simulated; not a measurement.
{"fragment": "AlI3", "formula": "AlI3", "covered_by": "CH3*, 12 in the cell, or 8.6 a nm²", "face": "Al₃Ta(110)", "about": "Part of a network of reactions for the thermal atomic layer deposition of Al3Ta on itself. The slab was cut from the crystal at rev-vdW-DF2's lattice (a = 3.846, c = 8.550 Å), and is 8.1 Å thick, with its lowest 57% of atoms held and Al outermost. In rev-vdW-DF2 it had the lowest surface energy of 23 endings of 9 low-index faces that aren't polar, each in its smallest cell, at chemical potentials midway between those of the film's equilibria with its two neighbouring solids. In rev-vdW-DF2's tests of this slab with Cl, CO and an adatom, a finer k-mesh than the energies' moved an energy of adsorption by up to 0.01 eV (0.7%), a wider cell (where the site was the same) by 0.01 eV (0.6%), and more held layers by 0.04 eV (2.3%), where the percentages are of those energies' mean size.", "method": "Plane-wave PAW DFT in our DFT code. rev-vdW-DF2 made the structures and vibrations, from starts that learned potentials proposed, and r²SCAN+rVV10, optB88-vdW and RPBE are single points on those structures. optB88-vdW is close kin to rev-vdW-DF2, so their agreement shows little. RPBE has no dispersion, so it binds large fragments too weakly, to the slab and to each other. A star marks what is adsorbed. Energies are electronic, with no zero-point energy unless they say so. PET-MAD ran with D3 dispersion. The slab is Al66Ta18, with its lowest 48 atoms held, in a cell of 1.40 nm² by 27.5 Å, with a dipole correction. Its k-mesh is 2×2 shifted for structures and 3×3 for energies, which are extrapolated from a Gaussian smearing of 0.2 eV. Each energy had a search for lower electronic states. rev-vdW-DF2's also tested for a magnet, and the other methods have spin only where it found one. In a bond or a structure the slab's atoms are marked (s) and the layer's (l), and z is from the slab's highest atom under the layer alone. Atoms count as bonded within 1.22 times the sum of their covalent radii plus 0.1 Å, and hollows of different stacking aren't told apart. Wavenumbers are with the slab held still, so by the reduced mass the stretch of a bond to one of its atoms is too low, by up to about half where that atom is much the lighter. The layer is held still too, so the stretch of a heavy atom's bond to one of its light atoms can be several times too low. The layer's copies are spectators, and whatever the equation names is added to them. Every structure has that same count, which stay whole on the slab but are arranged anew, and its energy is taken against the layer alone, as its own search arranged it, which needn't be the lowest way. What is added can squeeze the spectators into the rest of a small cell, which can cost more than on a wide face at this coverage. Only a metal atom that is added, bare or in a complex, may bond to spectators, and not if one of its ligands is their like. Any other bond to one counts as another species, and so as another step. Whether such a layer would form, or last at a process's temperature, isn't tested here.", "the_layer_alone_in_rev-vdW-DF2": {"copies_by_their_bonds": {"C to 1 Al": 9, "C to 1 Al and 1 Ta; H to 1 Ta": 3}}, "known_errors": ["Against 9 binding energies of H, O and small molecules on Ru, Rh and Ir, derived from measurements, the mean absolute error was 0.33 eV (29% of the mean size) in rev-vdW-DF2, 0.49 (43%) in r²SCAN+rVV10, 0.33 (29%) in optB88-vdW and 0.29 (25%) in RPBE. In rev-vdW-DF2, all of them were too strong. RPBE's error is mostly that of NH₃ and two alkanes, which it binds too weakly or not at all. In rev-vdW-DF2, 7 differences between them of over 0.2 eV (0.61 on average) were 25% off, and 100% had the right sign. So rev-vdW-DF2 missed our pass mark (0.2 eV and 25%, with differences under 50% off and 85% right in sign). Trends between faces are barely tested. No measured case had a halogen, a precursor or a large ligand, or was on Mo or a compound.", "In all 26 whole reactions that were checked against tabulated enthalpies (of metal halides, carbonyls and RuO₄), all four methods put the way from the gaseous precursor to the film too far uphill, by a mean 1.6 to 1.9 eV a molecule (47% to 57% of the mean size). Their spread doesn't show this error, and how it's shared among the steps is unknown.", "That check is of clean faces. Among spectators only two values were checked, water's binding among O on Ru and CO's barrier to burning among O on Rh (with 0.44 of a layer, against the measured 0.5), and the mean absolute error was 0.18 eV (20% of the mean size) in rev-vdW-DF2, 0.33 (37%) in r²SCAN+rVV10, 0.18 (21%) in optB88-vdW and 0.27 (30%) in RPBE. These are too few for a pass.", "A lower arrangement may exist. A fragment that is no step's reactant has seldom had such a start.", "Of 161 random states and tops on covered faces, a search twice as long from another seed found one lower by over 0.1 eV for 29 (18%), by 1.12 eV at most, and only a higher one for 25. It found one for 1 of the 2 that had none.", "In 14 random cases with no spin in the narrower cells, VASP's r²SCAN+rVV10 gave the saddles' heights over their two ends within 0.008 eV of this program's on average (1.0% of their mean size), and 0.04 eV at worst."], "search": "The learned potential PET-MAD relaxed 56 starts, and then 40 changes to the lowest. The starts brought the free molecule down onto the layer or into a hole in it, or took its poses from the clean face, so a lower form may lie behind a barrier. Some were set aside, as one of the slab's atoms left its site (10 starts); a spectator rose out of contact with the slab (2 starts). Another learned potential relaxed the lowest again. DFT relaxed 5 of the proposed structures.", "reaction": "AlI3(g) → AlI3*", "its_energy_eV": {"covered": {"rev-vdW-DF2": -0.83, "r²SCAN+rVV10": -0.94, "optB88-vdW": -0.97, "RPBE": 0.16, "range": "1.13 eV, 156% of their mean size (0.14 eV without RPBE)", "signs": "differ, but only by RPBE's"}, "clean": {"rev-vdW-DF2": -2.66, "r²SCAN+rVV10": -2.75, "optB88-vdW": -2.6, "RPBE": -1.57}}, "rise_from_the_clean_face_eV": {"rev-vdW-DF2": 1.84, "r²SCAN+rVV10": 1.81, "optB88-vdW": 1.63, "RPBE": 1.73, "range": "0.21 eV, 12% of their mean size (0.21 eV without RPBE)", "signs": "agree"}, "entrance": {"about": "A rough estimate of what it costs to get through the layer. PET-MAD pressed the molecule through the layer onto the slab and lifted it off in several ways, and DFT relaxed only the highest point of the lowest one or two, with the height of its centre held and springs that keep its bonds from stretching far, which can raise it. A point whose layer then moved by over 0.8 Å is passed over, so the easiest way in may be lower. It lay 2.8 Å from the slab. That is no saddle, it includes any rearranging of the layer, and the factor has no entropy. In rev-vdW-DF2 it takes 1.5 eV/Å to hold it there, so it's on a steep slope, and the top lies elsewhere.", "above_the_free_molecule_eV": {"rev-vdW-DF2": 1.99, "r²SCAN+rVV10": 1.85, "optB88-vdW": 2.09, "RPBE": 4.12, "range": "2.27 eV, 90% of their mean size (0.24 eV without RPBE)", "signs": "agree"}, "°C": [200, 300, 400], "log10_Boltzmann_factor": {"rev-vdW-DF2": [-21.2, -17.5, -14.9], "r²SCAN+rVV10": [-19.8, -16.3, -13.9], "optB88-vdW": [-22.2, -18.4, -15.6], "RPBE": [-43.9, -36.3, -30.9], "range": [24.1, 20.0, 17.0], "range_without_RPBE": [2.4, 2.1, 1.7]}}, "in_rev-vdW-DF2": {"bonded": "it lies clear of the slab; Al to a spectator's C", "bonded_on_the_clean_face": "Al to 4 Al and 1 Ta; I to 2 Al; I to 1 Al (×2)", "bonds_to_the_slab_Å": "none, and the nearest contact is 4.41 Å", "own_bonds_Å": {"Al1–I2": 2.54, "Al1–I3": 2.53, "Al1–I4": 2.54}, "bader_charge_e": 0.03, "bader_charges_e": {"Al1": 2.1, "I2": -0.69, "I3": -0.69, "I4": -0.69}, "work_function_eV": {"the_layer_alone": 4.65, "with_it": 5.59}, "wavenumbers_cm-1": "13 19 26 44 47 52 72 73 119 232 354 364", "to_the_nearest_spectators_Å": ["Al1–C(l) 2.30", "I2–H(l) 2.88", "I3–H(l) 3.10"], "structure_Å": "Al1 0.00 0.00 4.33; I2 2.14 1.30 4.79; I3 -2.04 1.27 5.11; I4 0.07 -2.44 5.02; C(l) -0.18 -0.17 2.04; H(l) 2.71 -0.45 2.58; H(l) -3.30 0.11 2.53"}, "notes": ["AlI3* is bound differently on the clean face (Al to 4 Al and 1 Ta; I to 2 Al; I to 1 Al (×2)), so the two faces' values are of unlike states."], "run_times": ["a search for a fragment's layers with the learned potential PET-MAD (172 atoms): 5,309 s on 16 vCPUs (AMD EPYC).", "anneals by molecular dynamics, and relaxations with a learned potential, and not DFT (132 atoms): 122 s on one shared H100.", "relaxations with a learned potential, and not DFT, 2 runs (132 to 136 atoms): 1 s each on one shared H100.", "rev-vdW-DF2 relaxation of a slab in our DFT code, 9 runs (132 to 136 atoms): 113 to 262 s each on 16 vCPUs (AMD EPYC, Intel Xeon).", "rev-vdW-DF2 single point on a slab in our DFT code, with a search for lower electronic states, 6 runs (132 to 136 atoms): 26 to 459 s each on 16 vCPUs (AMD EPYC, Intel Xeon).", "a search for a fragment's poses with the learned potential PET-MAD (88 atoms): 657 s on 16 vCPUs (AMD EPYC).", "a search for a fragment's poses among spectators with the learned potential PET-MAD (136 atoms): 1,160 s on 16 vCPUs (Intel Xeon).", "r²SCAN+rVV10 single point on a slab in our DFT code, with a search for lower electronic states, 4 runs (132 to 136 atoms): 181 to 381 s each on 16 vCPUs (AMD EPYC, Intel Xeon).", "optB88-vdW single point on a slab in our DFT code, with a search for lower electronic states, 4 runs (132 to 136 atoms): 66 to 122 s each on 16 vCPUs (AMD EPYC, Intel Xeon).", "RPBE single point on a slab in our DFT code, with a search for lower electronic states, 4 runs (132 to 136 atoms): 50 to 79 s each on 16 vCPUs (AMD EPYC, Intel Xeon).", "rev-vdW-DF2 force constants of an adsorbate by finite differences in our DFT code (136 atoms): 586 s on 16 vCPUs (Intel Xeon).", "rev-vdW-DF2 relaxation with a molecule's height held in our DFT code, with the learned potential PET-MAD choosing the steps, 2 runs (136 atoms): 170 to 313 s each on 16 vCPUs (Intel Xeon)."]}